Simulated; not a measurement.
{"formula": "Sr2Cu3AgGe4", "space_group": "P-4m2", "property": "relaxed structure and formation energy", "method": {"name": "r²SCAN", "program": "dft", "known_error": "On alloys and other crystals with few anions or none in our tests, it missed measured formation enthalpies by 0.05 eV per atom and volumes by 1.5% on average. Its competing phases and elements may have used any of our builds. Put on one zero, their energies agreed within 0.13 meV per atom in nine of ten, but about one magnetic run in fifty ended in another state."}, "notes": ["A learned potential took the relaxation's first steps, and DFT finished it. No distortion of lower symmetry was looked for, except any that an order of spins or orbitals brings, so the crystal may be unstable against one.", "The hull is built from a list of measured and predicted phases of these elements, in the same method. Most of those were relaxed by a learned potential and then loosely by DFT, which in a few left the potential's cell as it was.", "In our tests the cohesive energies of 22 transition metals missed by 0.4 eV per atom on average, and a compound carries its elements' errors in proportion.", "The states at the Fermi level are averaged over about 0.1 eV.", "A label such as Cu1 counts that element's sites, in the structure's order.", "The formation energy is relative to fcc Sr (ferromagnetic in r²SCAN, unlike the real metal; the moments lower that metal by about 8 meV per Sr atom), fcc Cu, fcc Ag and diamond Ge.", "Our list of phases has no other structure of this formula, so none was compared."], "structure": {"cell": {"a": 4.309, "c": 10.329}, "sites": [["Sr", "2g", 0, 0.5, 0.252], ["Cu", "1a", 0, 0, 0], ["Cu", "2g", 0, 0.5, 0.6239], ["Ag", "1b", 0.5, 0.5, 0], ["Ge", "1c", 0.5, 0.5, 0.5], ["Ge", "1d", 0, 0, 0.5], ["Ge", "2g", 0, 0.5, 0.8623]], "relaxed_in": "r²SCAN", "before_relaxation": {"source": "a calculated one from the Alexandria database", "space_group": "P-4m2", "cell": {"a": 4.351, "c": 10.445}, "sites": [["Sr", "2g", 0, 0.5, 0.2512], ["Cu", "1a", 0, 0, 0], ["Cu", "2g", 0, 0.5, 0.6242], ["Ag", "1b", 0.5, 0.5, 0], ["Ge", "1c", 0.5, 0.5, 0.5], ["Ge", "1d", 0, 0, 0.5], ["Ge", "2g", 0, 0.5, 0.8615]]}}, "values": {"formation_energy_eV_per_atom": -0.33, "energy_above_hull_meV_per_atom": 63, "cohesive_energy_eV_per_atom": 3.7, "band_gap_eV": 0.0, "states_at_fermi_level_per_eV_per_atom": 0.39, "unenhanced_sommerfeld_coefficient_mJ_per_K2_per_mol_of_atoms": 0.92, "density_g_per_cm3": 6.62, "volume_Å3_per_atom": 19.18, "magnetic_order": "none", "dimensions_of_bonding": 3, "is_polar": false, "nearest_neighbours_Å": {"Cu–Ge": 2.46, "Ag–Ge": 2.58, "Sr–Ge": 3.27}, "neighbours": {"Sr": "8 Ge (4 at 3.27 and 4 at 3.35 Å), 6 Cu (4 at 3.31 and 2 at 3.38 Å) and 2 Ag at 3.38 Å", "Cu1": "4 Ge at 2.58 Å, 4 Ag at 3.05 Å and 4 Sr at 3.38 Å", "Cu2": "5 Ge (1 at 2.46 and 4 at 2.51 Å) and 4 Sr at 3.31 Å", "Ag": "4 Ge at 2.58 Å, 4 Cu at 3.05 Å and 4 Sr at 3.38 Å", "Ge1 and Ge2": "4 Cu at 2.51 Å, 4 Ge at 3.05 Å and 4 Sr at 3.35 Å", "Ge3": "3 Cu (1 at 2.46 and 2 at 2.58 Å), 2 Ag at 2.58 Å and 4 Sr at 3.27 Å"}, "shortest_distances_of_other_pairs_Å": {"Cu–Cu": 3.98}, "lowest_mixture_of_other_formulas": [{"formula": "SrCu2Ge2", "space_group": "I4/mmm", "share_of_atoms": 0.75, "formation_energy_eV_per_atom": -0.403, "structure_is_from": "the Materials Project"}, {"formula": "SrAg2Ge2", "space_group": "I4/mmm", "share_of_atoms": 0.25, "formation_energy_eV_per_atom": -0.362, "structure_is_from": "the Materials Project"}], "energy_above_that_mixture_meV_per_atom": 63}, "notes_on_the_results": {"notes": ["No lower state came from starting with parallel spins."]}, "run_times": {"relaxation_and_ground_state": ["The learned potential PET-MAD, first guess at the structure, which DFT may not use (10 atoms): 14 s on 4 vCPUs (AMD EPYC).", "r²SCAN single point, 5 runs (10 atoms): from 13 s (64 k-points, spin-polarised) to 27 s (486 k-points) on 4 vCPUs (AMD EPYC), summing to 90 s.", "r²SCAN relaxation (10 atoms, 196 k-points, 5 steps): 30 s on 4 vCPUs (AMD EPYC).", "r²SCAN relaxation (10 atoms, 486 k-points, 4 steps): 16 s on 16 vCPUs (AMD EPYC).", "r²SCAN single point with band energies (10 atoms, 256 k-points, bands at 126 k-points): 17 s on 16 vCPUs (AMD EPYC).", "Together these used 18 vCPU-minutes."]}}